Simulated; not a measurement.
{"formula": "Co2MnSi", "space_group": "Fm-3m", "property": "vacancy", "of": {"defect": "Mn vacancy", "ends_as": "Co on Mn's site beside a vacancy of Co", "charge": 0}, "method": {"name": "r²SCAN supercell, relaxed in a fixed cell", "program": "dft", "known_error": "In 25 pure metals the vacancy's energy was 0.3 eV from the measured one on average and up to 1.1 eV off; no alloy or metallic compound was checked, and of magnetic compounds only two oxides, whose O vacancies were 0.3 and 0.9 eV too high."}, "notes": ["It is in a ferromagnetic supercell of 64 atoms that repeats every 9.7 Å.", "In the compound the chemical potential of Mn is at most its element's, and wherever it is lower, the vacancy costs less by as much.", "The remaining notes are on the crystal's structure and ground state.", "r²SCAN can give a metal moments that are too large, or that the real one lacks, and can choose the wrong order."], "structure": {"cell": {"a": 5.584}, "sites": [["Co", "8c", 0.25, 0.25, 0.25], ["Mn", "4a", 0, 0, 0], ["Si", "4b", 0.5, 0.5, 0.5]], "relaxed_in": "r²SCAN", "starting_structure": "a calculated one from the Materials Project"}, "values": {"formation_energy_with_its_atom_put_in_its_element_eV": 2.09, "the_same_with_no_atom_moved_eV": 2.82, "element_as": "antiferromagnetic δ-Mn (space group Im-3m, lower in r²SCAN than its usual form)", "change_of_net_moment_muB": -1.0}, "ground_state": {"method": "r²SCAN", "program": "dft", "energy_above_hull_meV_per_atom": 0, "magnetic_order": "ferromagnetic"}, "notes_on_the_results": {"notes": ["Relaxing moves the nearest atoms: 8 Co by 0.04 to 2.25 Å inwards; 6 Si by 0.04 Å outwards on average. One Co atom moves into the empty site and leaves its own, so the defect is an antisite beside a vacancy of Co. The distances that shorten by 0.4 Å or more, to under 3.6 Å, are 3 Co–Co from 2.79 to 2.32 Å, 3 Co–Co from 3.95 to 2.44 Å, 1 Co–Co from 4.84 to 2.49 Å and 3 Co–Si from 4.63 to 2.93 Å.", "A learned potential (PET-OMat) gave DFT its first guess. It also pushed the atoms around this vacancy to look for other minima, and the lowest that it reached in that way led DFT to the form that counts. Such a search can miss a still lower one. Also relaxed: the same site from its first guess, 0.65 eV higher (its largest move is Si's 0.04 Å)."]}, "run_times": {"this_property": ["The learned potential PET-OMat, relaxations of a supercell with a vacancy (63 atoms, 1 defect position): 27 s on 16 vCPUs (AMD EPYC).", "r²SCAN relaxation in a fixed cell, 3 runs (3×3×3 k-mesh, spin-polarised): from 89 s (63 atoms, 4 steps) to 12 min (63 atoms, 7 steps) on 16 vCPUs (AMD EPYC), summing to 19 min.", "r²SCAN single point, 2 runs (4 atoms, spin-polarised): 2 s (432 k-points) and 7 s (3,456 k-points) on 4 vCPUs (AMD EPYC).", "r²SCAN single point, 2 runs (63 atoms, spin-polarised): 2.5 min (3×3×3 k-mesh) and 11 min (6×6×6 k-mesh) on 16 vCPUs (AMD EPYC).", "Together these used 8.8 vCPU-hours.", "Its runs, timed or not, include those on the perfect crystal, but not any shared ones behind its element's energy."]}}